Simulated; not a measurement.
{"formula": "TiPdSn", "space_group": "F-43m", "property": "elastic stiffness", "method": {"name": "r²SCAN, from the stresses under strains of about 1% with the atoms relaxed, at 0 K", "program": "dft", "known_error": "In our tests of r²SCAN on semiconductors and insulators without moments, the bulk modulus was typically 6% from the measured one (167 crystals), and the shear modulus 4%, mostly too high (57)."}, "notes": ["The constants are the independent ones, in Voigt's notation.", "The first three moduli are a polycrystal's, as Hill's means of Reuss's and Voigt's bounds, and they give the sound speeds and the Debye temperature. The hydrostatic bulk modulus is a single crystal's, in the limit of zero pressure. The minimum conductivity is Cahill's estimate of what vibrations alone would carry in the same solid fully disordered, at high temperature, and isn't the crystal's.", "An elastically stable crystal can still have unstable vibrations.", "The values leave out spin–orbit coupling.", "The remaining notes are on the crystal's structure and ground state.", "In an intermetallic compound, boride, carbide or silicide of a transition metal, the gap in r²SCAN can be too wide as well as too narrow."], "values": {"bulk_modulus_GPa": 132, "shear_modulus_GPa": 53.2, "young_modulus_GPa": 141, "poisson_ratio": 0.32, "elastically_stable": true, "elastic_constants_GPa": {"C11": 186, "C12": 104, "C44": 63.3}, "density_g_per_cm3": 7.72, "hydrostatic_bulk_modulus_GPa": 132, "bulk_modulus_bounds_GPa": [132, 132], "shear_modulus_bounds_GPa": [52.1, 54.4], "universal_anisotropy_index": 0.22, "bulk_over_shear_modulus": 2.47, "young_moduli_along_x_y_z_GPa": [111, 111, 111], "linear_compressibilities_along_x_y_z_per_TPa": [2.53, 2.53, 2.53], "longitudinal_sound_speed_km_per_s": 5.12, "transverse_sound_speed_km_per_s": 2.63, "mean_sound_speed_km_per_s": 2.94, "debye_temperature_K": 325, "minimum_lattice_thermal_conductivity_W_per_m_K": 0.79}, "structure": {"cell": {"a": 6.17}, "sites": [["Ti", "4a", 0, 0, 0], ["Pd", "4c", 0.25, 0.25, 0.25], ["Sn", "4b", 0.5, 0.5, 0.5]], "relaxed_in": "r²SCAN", "starting_structure": "a calculated one from the Materials Project"}, "ground_state": {"method": "r²SCAN", "program": "dft", "energy_above_hull_meV_per_atom": 0, "magnetic_order": "none"}, "run_times": {"this_property": ["r²SCAN relaxation in a fixed cell for the elastic constants, 2 runs (3 atoms, 1,024 k-points, 3 steps): 24 to 25 s each on 4 vCPUs (AMD EPYC)."]}}